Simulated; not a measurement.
{"formula": "RbGdMnSe3", "space_group": "Cmcm", "property": "magnetic ground state among collinear orders", "method": {"name": "r²SCAN+rVV10", "program": "dft", "known_error": "On insulators without a U in our tests, it told rightly whether a magnet has a net moment or is an antiferromagnet in 124 of 135, missed measured ordered moments by 0.4 μB on average, and gave an order to 9 of 22 that really have none. Its competing phases and elements may have used any of our builds. Put on one zero, their energies agreed within 0.13 meV per atom in nine of ten, but about one magnetic run in fifty ended in another state."}, "notes": ["The moments are spins alone, and a site's is that within a sphere whose radius is about 0.4 of its atom's shortest bond.", "Without a U, the gap in r²SCAN+rVV10 of a compound with moments on an open d shell can be several times too narrow."], "caution": "Some of these results are doubtful; see the notes after them.", "values": {"magnetic_order": "antiferromagnetic", "kind_of_order_is_decided_in_this_method": true, "net_moment_μB_per_formula_unit": 0.0, "site_moments_μB": {"Gd": [6.99, -6.99], "Mn": [4.12, -4.12]}, "list_of_orders": [{"order": "the ground state's order (spins opposed in all of the Mn–Mn pairs at 4.22 Å, none at 5.67 Å, half of the Gd–Mn pairs at 3.53 Å and half at 7.43 Å)", "energy_meV_per_magnetic_atom": -40}, {"order": "spins opposed in all of the Mn–Mn pairs at 4.22 Å, all at 5.67 Å, half of the Gd–Mn pairs at 3.53 Å and all at 7.43 Å", "energy_meV_per_magnetic_atom": -32}, {"order": "spins opposed in all of the Mn–Mn pairs at 4.22 Å, all at 5.67 Å, half of the Gd–Mn pairs at 3.53 Å and none at 7.43 Å", "energy_meV_per_magnetic_atom": -32}, {"order": "Gd opposed to Mn (spins opposed in none of the Mn–Mn pairs at 4.22 Å, none at 5.67 Å, all of the Gd–Mn pairs at 3.53 Å and all at 7.43 Å)", "energy_meV_per_magnetic_atom": -15.6}, {"order": "parallel spins", "energy_meV_per_magnetic_atom": 0}]}, "structure": {"cell": {"a": 4.195, "b": 14.967, "c": 11.08}, "sites": [["Rb", "4c", 0, 0.2581, 0.25], ["Gd", "4a", 0, 0, 0], ["Mn", "4c", 0, 0.539, 0.25], ["Se", "4c", 0, 0.9409, 0.25], ["Se", "8f", 0, 0.374, 0.5597]], "relaxed_in": "r²SCAN+rVV10", "starting_structure": "a calculated one from the Open Quantum Materials Database"}, "ground_state": {"method": "r²SCAN+rVV10", "program": "dft", "energy_above_hull_meV_per_atom": 0}, "notes_on_the_results": {"notes": ["By their coarse meshes of k-points, the list's energies can be several meV off.", "Mn spins are opposed in all of the Mn–Mn pairs at 4.20 Å and in none at 5.66 Å. Gd spins are opposed in all of the Gd–Gd pairs at 4.20 Å and in all at 5.54 Å.", "This is the lowest state found from ten collinear starts. The list's distances and energies, per Gd or Mn atom, are from rougher runs with fewer k-points, on the structure relaxed from parallel spins. With the two compared states relaxed and with the full k-points, this state lies 41 meV per Gd or Mn atom below parallel spins. The list leaves out further states, from −26 up.", "In its magnetic order, a distortion shifts atoms by up to 0.01 Å, which is averaged out in the structure that is given."]}}